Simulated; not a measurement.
{"material": "amorphous La₀.₆Zr₀.₄O₁.₄₆N₀.₁₆ on GaN", "family": "amorphous insulators on GaN and silicon carbide", "design": {"channel": "GaN", "host": "La", "guest": "Zr", "share": 0.4, "nitrogen": 0.1}, "what": "one periodic stack of amorphous La₀.₆Zr₀.₄O₁.₄₆N₀.₁₆ and GaN(0001), with two interfaces", "formula": "Ga120La23Zr15H18N127O63", "method": "Quenched from the melt with the learned potential PET-MAD, and partly relaxed in r²SCAN with the channel's inner planes held. The barriers use this stack's line-up, HSE06 edges for the channel, and dielectric-dependent PBE0 edges for the vibrating glass. The channel is two mirrored halves, whose backs are capped with hydrogen and face each other across a gap.", "check_against_measurements": {"summary": "Barriers for holes were compared with 18 photoemission values from three groups, mostly of simple oxides on GaN. A change of insulator within one group's values was 0.63 eV off, against 1.03 eV for predicting no change, but among the metal oxides alone it was hardly better than predicting no change. Barriers for electrons failed the same check (1.6 eV off, no better than no change), and oxynitrides, the interface's own dipole and the other properties are unchecked.", "properties": {"barrier for holes": {"bar": "missed, with an error in a change of 0.63 eV, where 0.5 was allowed and predicting no change gives 1.03", "least_change_taken_as_resolved": "0.65 eV"}}, "failed": {"barrier for electrons": "an error in a change of 1.63 eV, against a bar of 0.50 and 1.60 for predicting no change"}}, "known_limit": "Against 12 measured cases on GaN and SiC, ten of this method's conduction edges were within about 0.8 eV, as often high as low. MgO's was about 3 eV too low, and that of an oxide of Al and Ti 1.5 eV too high. So a change in the barrier for electrons between insulators was no better than predicting none.", "caveats": ["By our own rule, a cell is partly crystallised if its cations' strongest Bragg peak is over half a perfect crystal's. Glassy ones have 0.15 to 0.4 of it, and some lie between.", "The hybrid's gaps of these glasses can miss those of real films by about 2 eV either way. Silica's is 9.9 eV against a measured 8.9 (Afanas'ev and Stesmans, 2000), and MgO's barriers on GaN are 2.3 eV for holes and 0.1 for electrons, against a measured 1.2 and 2.8 (Supardan and colleagues, 2019)."], "against_photoemission": "This very pair wasn't compared. In the check's La₂O₃ on GaN, the barrier for holes is 0.97 eV below one group's measured value. Nitrogen moves the valence edge, and this design may miss by another amount.", "quench_ps": 13.8, "partly_crystallised": false, "strongest_bragg_peak_of_the_cations": 0.313, "barriers_ev": {"electrons": 1.986, "holes": -0.522}, "r2scan_gap_at_one_k_point_ev": 1.133, "largest_force_left_ev_angstrom": 0.123, "structure_from_learned_potential": {"lattice_angstrom": [[9.567, 5.524, 0.0], [-9.567, 5.524, 0.0], [0.0, 0.0, 47.171]], "sites_fractional": [["Ga", 0.0022, 0.5091, 0.5944], ["Ga", 0.1682, 0.8356, 0.5939], ["Ga", 0.0103, 0.0039, 0.5972], ["Ga", 0.1523, 0.3298, 0.6016], ["Ga", 0.3384, 0.6728, 0.5943], ["Ga", 0.3354, 0.1728, 0.5866], ["Ga", 0.4907, 0.494, 0.5945], ["Ga", 0.6721, 0.8412, 0.5968], ["Ga", 0.5014, 0.0019, 0.5961], ["Ga", 0.6747, 0.3336, 0.5957], ["Ga", 0.838, 0.6731, 0.5944], ["Ga", 0.836, 0.1658, 0.5871], ["N", 0.1704, 0.6703, 0.5808], ["N", 0.3356, 0.004, 0.581], ["N", 0.1682, 0.1753, 0.5821], ["N", 0.3237, 0.4958, 0.5826], ["N", 0.5063, 0.8396, 0.5812], ["N", 0.5083, 0.3351, 0.5806], ["N", 0.6632, 0.6672, 0.5834], ["N", 0.8425, 0.0016, 0.5811], ["N", 0.6677, 0.1659, 0.5809], ["N", 0.8336, 0.5036, 0.581], ["N", 0.0037, 0.8381, 0.5806], ["N", 0.9989, 0.3389, 0.5813], ["Ga", 0.1674, 0.6669, 0.5395], ["Ga", 0.3336, 0.9985, 0.5389], ["Ga", 0.164, 0.1681, 0.5397], ["Ga", 0.3309, 0.4987, 0.5408], ["Ga", 0.5012, 0.834, 0.54], ["Ga", 0.5032, 0.3357, 0.5387], ["Ga", 0.6662, 0.667, 0.5407], ["Ga", 0.8341, 0.9977, 0.5391], ["Ga", 0.665, 0.1665, 0.539], ["Ga", 0.8336, 0.5007, 0.5397], ["Ga", 0.0004, 0.834, 0.5396], ["Ga", 0.0026, 0.3362, 0.5393], ["N", 0.0, 0.5, 0.5262], ["N", 0.1667, 0.8333, 0.5262], ["N", 0.0, 0.0, 0.5262], ["N", 0.1667, 0.3333, 0.5262], ["N", 0.3333, 0.6667, 0.5262], ["N", 0.3333, 0.1667, 0.5262], ["N", 0.5, 0.5, 0.5262], ["N", 0.6667, 0.8333, 0.5262], ["N", 0.5, 0.0, 0.5262], ["N", 0.6667, 0.3333, 0.5262], ["N", 0.8333, 0.6667, 0.5262], ["N", 0.8333, 0.1667, 0.5262], ["Ga", 0.0, 0.5, 0.4847], ["Ga", 0.1667, 0.8333, 0.4847], ["Ga", 0.0, 0.0, 0.4847], ["Ga", 0.1667, 0.3333, 0.4847], ["Ga", 0.3333, 0.6667, 0.4847], ["Ga", 0.3333, 0.1667, 0.4847], ["Ga", 0.5, 0.5, 0.4847], ["Ga", 0.6667, 0.8333, 0.4847], ["Ga", 0.5, 0.0, 0.4847], ["Ga", 0.6667, 0.3333, 0.4847], ["Ga", 0.8333, 0.6667, 0.4847], ["Ga", 0.8333, 0.1667, 0.4847], ["N", 0.1667, 0.6667, 0.4711], ["N", 0.3333, 1.0, 0.4711], ["N", 0.1667, 0.1667, 0.4711], ["N", 0.3333, 0.5, 0.4711], ["N", 0.5, 0.8333, 0.4711], ["N", 0.5, 0.3333, 0.4711], ["N", 0.6667, 0.6667, 0.4711], ["N", 0.8333, 1.0, 0.4711], ["N", 0.6667, 0.1667, 0.4711], ["N", 0.8333, 0.5, 0.4711], ["N", 0.0, 0.8333, 0.4711], ["N", 1.0, 0.3333, 0.4711], ["Ga", 0.1667, 0.6667, 0.4296], ["Ga", 0.3333, 1.0, 0.4296], ["Ga", 0.1667, 0.1667, 0.4296], ["Ga", 0.3333, 0.5, 0.4296], ["Ga", 0.5, 0.8333, 0.4296], ["Ga", 0.5, 0.3333, 0.4296], ["Ga", 0.6667, 0.6667, 0.4296], ["Ga", 0.8333, 1.0, 0.4296], ["Ga", 0.6667, 0.1667, 0.4296], ["Ga", 0.8333, 0.5, 0.4296], ["Ga", 0.0, 0.8333, 0.4296], ["Ga", 1.0, 0.3333, 0.4296], ["N", 0.0, 0.5, 0.4161], ["N", 0.1667, 0.8333, 0.4161], ["N", 0.0, 0.0, 0.4161], ["N", 0.1667, 0.3333, 0.4161], ["N", 0.3333, 0.6667, 0.4161], ["N", 0.3333, 0.1667, 0.4161], ["N", 0.5, 0.5, 0.4161], ["N", 0.6667, 0.8333, 0.4161], ["N", 0.5, 0.0, 0.4161], ["N", 0.6667, 0.3333, 0.4161], ["N", 0.8333, 0.6667, 0.4161], ["N", 0.8333, 0.1667, 0.4161], ["Ga", 0.0, 0.5, 0.3746], ["Ga", 0.1667, 0.8333, 0.3746], ["Ga", 0.0, 0.0, 0.3746], ["Ga", 0.1667, 0.3333, 0.3746], ["Ga", 0.3333, 0.6667, 0.3746], ["Ga", 0.3333, 0.1667, 0.3746], ["Ga", 0.5, 0.5, 0.3746], ["Ga", 0.6667, 0.8333, 0.3746], ["Ga", 0.5, 0.0, 0.3746], ["Ga", 0.6667, 0.3333, 0.3746], ["Ga", 0.8333, 0.6667, 0.3746], ["Ga", 0.8333, 0.1667, 0.3746], ["N", 0.1667, 0.6667, 0.361], ["N", 0.3333, 1.0, 0.361], ["N", 0.1667, 0.1667, 0.361], ["N", 0.3333, 0.5, 0.361], ["N", 0.5, 0.8333, 0.361], ["N", 0.5, 0.3333, 0.361], ["N", 0.6667, 0.6667, 0.361], ["N", 0.8333, 1.0, 0.361], ["N", 0.6667, 0.1667, 0.361], ["N", 0.8333, 0.5, 0.361], ["N", 0.0, 0.8333, 0.361], ["N", 1.0, 0.3333, 0.361], ["H", 0.3333, 1.0, 0.3394], ["H", 0.1667, 0.1667, 0.3394], ["H", 0.3333, 0.5, 0.3394], ["H", 0.5, 0.8333, 0.3394], ["H", 0.6667, 0.6667, 0.3394], ["H", 0.6667, 0.1667, 0.3394], ["H", 0.8333, 0.5, 0.3394], ["H", 0.0, 0.8333, 0.3394], ["H", 1.0, 0.3333, 0.3394], ["Ga", 0.0013, 0.4943, 0.0001], ["Ga", 0.1695, 0.8272, 0.9966], ["Ga", 0.9956, 0.9958, 0.9992], ["Ga", 0.1644, 0.3266, 0.9961], ["Ga", 0.3272, 0.6565, 0.9977], ["Ga", 0.3373, 0.1674, 0.9993], ["Ga", 0.5042, 0.4984, 0.9986], ["Ga", 0.6638, 0.8325, 0.999], ["Ga", 0.4958, 0.995, 0.0084], ["Ga", 0.6638, 0.3296, 0.0083], ["Ga", 0.8344, 0.6687, 0.0075], ["Ga", 0.8363, 0.1598, 0.9996], ["N", 0.165, 0.6618, 0.0133], ["N", 0.3299, 0.9966, 0.0141], ["N", 0.1661, 0.1613, 0.0125], ["N", 0.3348, 0.4943, 0.0123], ["N", 0.4948, 0.8269, 0.0136], ["N", 0.4999, 0.3327, 0.015], ["N", 0.6665, 0.6675, 0.0137], ["N", 0.8303, 0.9938, 0.0143], ["N", 0.6674, 0.1632, 0.0134], ["N", 0.8324, 0.4981, 0.0135], ["N", 0.0048, 0.8319, 0.0133], ["N", 0.9983, 0.3282, 0.0137], ["Ga", 0.1675, 0.6669, 0.0545], ["Ga", 0.3303, 0.9996, 0.0557], ["Ga", 0.1662, 0.167, 0.054], ["Ga", 0.3323, 0.4985, 0.0538], ["Ga", 0.4989, 0.8295, 0.0557], ["Ga", 0.4972, 0.3334, 0.0563], ["Ga", 0.6644, 0.6667, 0.0557], ["Ga", 0.8335, 0.999, 0.0551], ["Ga", 0.6688, 0.1658, 0.0569], ["Ga", 0.8358, 0.5006, 0.0568], ["Ga", 0.0035, 0.8362, 0.0554], ["Ga", 0.0012, 0.3327, 0.0547], ["N", 0.0, 0.5, 0.0686], ["N", 0.1667, 0.8333, 0.0686], ["N", 0.0, 0.0, 0.0686], ["N", 0.1667, 0.3333, 0.0686], ["N", 0.3333, 0.6667, 0.0686], ["N", 0.3333, 0.1667, 0.0686], ["N", 0.5, 0.5, 0.0686], ["N", 0.6667, 0.8333, 0.0686], ["N", 0.5, 0.0, 0.0686], ["N", 0.6667, 0.3333, 0.0686], ["N", 0.8333, 0.6667, 0.0686], ["N", 0.8333, 0.1667, 0.0686], ["Ga", 0.0, 0.5, 0.1101], ["Ga", 0.1667, 0.8333, 0.1101], ["Ga", 0.0, 0.0, 0.1101], ["Ga", 0.1667, 0.3333, 0.1101], ["Ga", 0.3333, 0.6667, 0.1101], ["Ga", 0.3333, 0.1667, 0.1101], ["Ga", 0.5, 0.5, 0.1101], ["Ga", 0.6667, 0.8333, 0.1101], ["Ga", 0.5, 0.0, 0.1101], ["Ga", 0.6667, 0.3333, 0.1101], ["Ga", 0.8333, 0.6667, 0.1101], ["Ga", 0.8333, 0.1667, 0.1101], ["N", 0.1667, 0.6667, 0.1237], ["N", 0.3333, 1.0, 0.1237], ["N", 0.1667, 0.1667, 0.1237], ["N", 0.3333, 0.5, 0.1237], ["N", 0.5, 0.8333, 0.1237], ["N", 0.5, 0.3333, 0.1237], ["N", 0.6667, 0.6667, 0.1237], ["N", 0.8333, 1.0, 0.1237], ["N", 0.6667, 0.1667, 0.1237], ["N", 0.8333, 0.5, 0.1237], ["N", 0.0, 0.8333, 0.1237], ["N", 1.0, 0.3333, 0.1237], ["Ga", 0.1667, 0.6667, 0.1652], ["Ga", 0.3333, 1.0, 0.1652], ["Ga", 0.1667, 0.1667, 0.1652], ["Ga", 0.3333, 0.5, 0.1652], ["Ga", 0.5, 0.8333, 0.1652], ["Ga", 0.5, 0.3333, 0.1652], ["Ga", 0.6667, 0.6667, 0.1652], ["Ga", 0.8333, 1.0, 0.1652], ["Ga", 0.6667, 0.1667, 0.1652], ["Ga", 0.8333, 0.5, 0.1652], ["Ga", 0.0, 0.8333, 0.1652], ["Ga", 1.0, 0.3333, 0.1652], ["N", 0.0, 0.5, 0.1787], ["N", 0.1667, 0.8333, 0.1787], ["N", 0.0, 0.0, 0.1787], ["N", 0.1667, 0.3333, 0.1787], ["N", 0.3333, 0.6667, 0.1787], ["N", 0.3333, 0.1667, 0.1787], ["N", 0.5, 0.5, 0.1787], ["N", 0.6667, 0.8333, 0.1787], ["N", 0.5, 0.0, 0.1787], ["N", 0.6667, 0.3333, 0.1787], ["N", 0.8333, 0.6667, 0.1787], ["N", 0.8333, 0.1667, 0.1787], ["Ga", 0.0, 0.5, 0.2202], ["Ga", 0.1667, 0.8333, 0.2202], ["Ga", 0.0, 0.0, 0.2202], ["Ga", 0.1667, 0.3333, 0.2202], ["Ga", 0.3333, 0.6667, 0.2202], ["Ga", 0.3333, 0.1667, 0.2202], ["Ga", 0.5, 0.5, 0.2202], ["Ga", 0.6667, 0.8333, 0.2202], ["Ga", 0.5, 0.0, 0.2202], ["Ga", 0.6667, 0.3333, 0.2202], ["Ga", 0.8333, 0.6667, 0.2202], ["Ga", 0.8333, 0.1667, 0.2202], ["N", 0.1667, 0.6667, 0.2338], ["N", 0.3333, 1.0, 0.2338], ["N", 0.1667, 0.1667, 0.2338], ["N", 0.3333, 0.5, 0.2338], ["N", 0.5, 0.8333, 0.2338], ["N", 0.5, 0.3333, 0.2338], ["N", 0.6667, 0.6667, 0.2338], ["N", 0.8333, 1.0, 0.2338], ["N", 0.6667, 0.1667, 0.2338], ["N", 0.8333, 0.5, 0.2338], ["N", 0.0, 0.8333, 0.2338], ["N", 1.0, 0.3333, 0.2338], ["H", 0.3333, 1.0, 0.2554], ["H", 0.1667, 0.1667, 0.2554], ["H", 0.3333, 0.5, 0.2554], ["H", 0.5, 0.8333, 0.2554], ["H", 0.6667, 0.6667, 0.2554], ["H", 0.6667, 0.1667, 0.2554], ["H", 0.8333, 0.5, 0.2554], ["H", 0.0, 0.8333, 0.2554], ["H", 1.0, 0.3333, 0.2554], ["O", 0.3273, 0.2152, 0.6927], ["N", 0.5538, 0.4449, 0.8937], ["La", 0.4617, 0.2539, 0.7376], ["La", 0.6526, 0.4955, 0.6568], ["O", 0.7811, 0.2999, 0.9202], ["La", 0.7868, 0.0187, 0.8188], ["O", 0.2163, 0.3871, 0.7987], ["Zr", 0.5533, 0.6267, 0.7165], ["O", 0.4537, 0.9887, 0.6935], ["O", 0.3775, 0.6164, 0.8466], ["O", 0.7412, 0.6392, 0.8449], ["Zr", 0.8082, 0.5374, 0.7221], ["O", 0.2793, 0.9915, 0.7412], ["O", 0.7039, 0.8139, 0.7907], ["O", 0.4976, 0.0149, 0.6344], ["O", 0.8292, 0.1386, 0.9613], ["O", 0.4492, 0.4309, 0.6314], ["O", 0.1316, 0.8769, 0.6855], ["O", 0.7953, 0.4109, 0.8612], ["La", 0.166, 0.7118, 0.804], ["O", 0.0147, 0.9154, 0.7662], ["O", 0.7518, 0.6895, 0.7374], ["O", 0.9136, 0.1268, 0.7761], ["O", 0.5887, 0.1167, 0.7611], ["O", 0.9114, 0.9681, 0.8527], ["La", 0.5278, 0.862, 0.6646], ["O", 0.9517, 0.1438, 0.9091], ["La", 0.8093, 0.9238, 0.7476], ["La", 0.6103, 0.7648, 0.8726], ["Zr", 0.3119, 0.4134, 0.8361], ["O", 0.9175, 0.6426, 0.9165], ["O", 0.4397, 0.0397, 0.9008], ["O", 0.3247, 0.6511, 0.9592], ["La", 0.4401, 0.8972, 0.7386], ["O", 0.608, 0.4516, 0.7055], ["O", 0.327, 0.4983, 0.7103], ["O", 0.1828, 0.8373, 0.6327], ["La", 0.3105, 0.5, 0.658], ["La", 0.941, 0.772, 0.8717], ["O", 0.2128, 0.75, 0.8975], ["O", 0.9639, 0.4838, 0.7954], ["O", 0.5434, 0.4983, 0.9611], ["Zr", 0.083, 0.6483, 0.9327], ["O", 0.9731, 0.4812, 0.9615], ["La", 0.1448, 0.2314, 0.7049], ["La", 0.6979, 0.4515, 0.9294], ["O", 0.3698, 0.6911, 0.6327], ["N", 0.8942, 0.415, 0.707], ["La", 0.4355, 0.8626, 0.9317], ["Zr", 0.0548, 0.1478, 0.871], ["La", 0.1824, 0.0292, 0.9375], ["Zr", 0.8045, 0.9531, 0.9337], ["Zr", 0.9171, 0.3879, 0.8336], ["O", 0.0449, 0.0091, 0.6351], ["Zr", 0.088, 0.8843, 0.7288], ["La", 0.332, 0.0472, 0.6623], ["La", 0.3071, 0.0122, 0.8605], ["O", 0.875, 0.659, 0.6845], ["Zr", 0.9716, 0.3044, 0.9364], ["N", 0.5952, 0.8281, 0.7183], ["La", 0.676, 0.6002, 0.789], ["O", 0.5232, 0.206, 0.8449], ["O", 0.644, 0.8403, 0.9611], ["O", 0.4158, 0.674, 0.903], ["O", 0.7447, 0.2221, 0.8105], ["O", 0.569, 0.6465, 0.6733], ["O", 0.1777, 0.637, 0.6826], ["N", 0.2622, 0.6485, 0.7555], ["N", 0.1467, 0.3195, 0.957], ["O", 0.2083, 0.1893, 0.8393], ["O", 0.9975, 0.5273, 0.6338], ["La", 0.8459, 0.2948, 0.7625], ["O", 0.0818, 0.3727, 0.7382], ["O", 0.6508, 0.9565, 0.9098], ["O", 0.3716, 0.1762, 0.9617], ["O", 0.381, 0.942, 0.8108], ["O", 0.7122, 0.8948, 0.6346], ["O", 0.107, 0.4853, 0.9129], ["O", 0.7971, 0.8163, 0.9054], ["O", 0.1032, 0.5629, 0.8449], ["O", 0.0227, 0.6766, 0.7367], ["O", 0.4963, 0.4449, 0.8243], ["Zr", 0.5246, 0.1344, 0.8027], ["O", 0.4842, 0.5247, 0.7577], ["La", 0.3569, 0.4742, 0.9328], ["Zr", 0.1111, 0.559, 0.7215], ["N", 0.0885, 0.3159, 0.6406], ["O", 0.6997, 0.3289, 0.6346], ["O", 0.6182, 0.9551, 0.8518], ["O", 0.7139, 0.4257, 0.7583], ["La", 0.8899, 0.3249, 0.658], ["La", 0.162, 0.1259, 0.7889], ["La", 0.8775, 0.8741, 0.6638], ["O", 0.857, 0.6884, 0.6331], ["O", 0.9683, 0.9653, 0.9607], ["O", 0.1109, 0.83, 0.8362], ["N", 0.1853, 0.829, 0.9572], ["La", 0.6692, 0.1459, 0.883], ["O", 0.1337, 0.0251, 0.889], ["Zr", 0.2314, 0.5882, 0.8784], ["O", 0.2138, 0.3796, 0.8758], ["Zr", 0.618, 0.4281, 0.856], ["Zr", 0.0528, 0.6974, 0.6604], ["Zr", 0.2787, 0.4709, 0.759], ["O", 0.2456, 0.2553, 0.7479], ["O", 0.9432, 0.2319, 0.8487], ["O", 0.4095, 0.2071, 0.7864], ["O", 0.9884, 0.9928, 0.7106]]}, "structure_after_r2scan": {"lattice_angstrom": [[9.567, 5.524, 0.0], [-9.567, 5.524, 0.0], [0.0, 0.0, 47.171]], "sites_fractional": [["Ga", 0.0006, 0.5082, 0.5945], ["Ga", 0.1662, 0.8344, 0.5943], ["Ga", 0.0085, 0.0027, 0.5972], ["Ga", 0.1509, 0.3293, 0.6018], ["Ga", 0.3375, 0.6729, 0.5946], ["Ga", 0.3351, 0.1737, 0.5875], ["Ga", 0.4896, 0.4949, 0.5945], ["Ga", 0.6711, 0.8425, 0.597], ["Ga", 0.5001, 0.0022, 0.5965], ["Ga", 0.6743, 0.3336, 0.5958], ["Ga", 0.8357, 0.6718, 0.5945], ["Ga", 0.8358, 0.1654, 0.5882], ["N", 0.1694, 0.67, 0.5808], ["N", 0.3338, 0.0038, 0.5811], ["N", 0.1673, 0.1745, 0.582], ["N", 0.3233, 0.4967, 0.5822], ["N", 0.5053, 0.8405, 0.5812], ["N", 0.5078, 0.3355, 0.5805], ["N", 0.662, 0.6682, 0.583], ["N", 0.8419, 0.0017, 0.5809], ["N", 0.6676, 0.1656, 0.5809], ["N", 0.8327, 0.5034, 0.5806], ["N", 0.0022, 0.8369, 0.5805], ["N", 0.9977, 0.3385, 0.5812], ["Ga", 0.1674, 0.6669, 0.5399], ["Ga", 0.3333, 0.9987, 0.5394], ["Ga", 0.1641, 0.1681, 0.5402], ["Ga", 0.3306, 0.4988, 0.541], ["Ga", 0.5011, 0.8341, 0.5404], ["Ga", 0.5031, 0.3356, 0.5391], ["Ga", 0.6659, 0.6672, 0.541], ["Ga", 0.8342, 0.9981, 0.5395], ["Ga", 0.6653, 0.1664, 0.5395], ["Ga", 0.8335, 0.5008, 0.5399], ["Ga", 0.0003, 0.8339, 0.5399], ["Ga", 0.0022, 0.3361, 0.5397], ["N", 0.0, 0.5, 0.5262], ["N", 0.1667, 0.8333, 0.5262], ["N", 0.0, 0.0, 0.5262], ["N", 0.1667, 0.3333, 0.5262], ["N", 0.3333, 0.6667, 0.5262], ["N", 0.3333, 0.1667, 0.5262], ["N", 0.5, 0.5, 0.5262], ["N", 0.6667, 0.8333, 0.5262], ["N", 0.5, 0.0, 0.5262], ["N", 0.6667, 0.3333, 0.5262], ["N", 0.8333, 0.6667, 0.5262], ["N", 0.8333, 0.1667, 0.5262], ["Ga", 0.0, 0.5, 0.4847], ["Ga", 0.1667, 0.8333, 0.4847], ["Ga", 0.0, 0.0, 0.4847], ["Ga", 0.1667, 0.3333, 0.4847], ["Ga", 0.3333, 0.6667, 0.4847], ["Ga", 0.3333, 0.1667, 0.4847], ["Ga", 0.5, 0.5, 0.4847], ["Ga", 0.6667, 0.8333, 0.4847], ["Ga", 0.5, 0.0, 0.4847], ["Ga", 0.6667, 0.3333, 0.4847], ["Ga", 0.8333, 0.6667, 0.4847], ["Ga", 0.8333, 0.1667, 0.4847], ["N", 0.1667, 0.6667, 0.4711], ["N", 0.3333, 1.0, 0.4711], ["N", 0.1667, 0.1667, 0.4711], ["N", 0.3333, 0.5, 0.4711], ["N", 0.5, 0.8333, 0.4711], ["N", 0.5, 0.3333, 0.4711], ["N", 0.6667, 0.6667, 0.4711], ["N", 0.8333, 1.0, 0.4711], ["N", 0.6667, 0.1667, 0.4711], ["N", 0.8333, 0.5, 0.4711], ["N", 0.0, 0.8333, 0.4711], ["N", 1.0, 0.3333, 0.4711], ["Ga", 0.1667, 0.6667, 0.4296], ["Ga", 0.3333, 1.0, 0.4296], ["Ga", 0.1667, 0.1667, 0.4296], ["Ga", 0.3333, 0.5, 0.4296], ["Ga", 0.5, 0.8333, 0.4296], ["Ga", 0.5, 0.3333, 0.4296], ["Ga", 0.6667, 0.6667, 0.4296], ["Ga", 0.8333, 1.0, 0.4296], ["Ga", 0.6667, 0.1667, 0.4296], ["Ga", 0.8333, 0.5, 0.4296], ["Ga", 0.0, 0.8333, 0.4296], ["Ga", 1.0, 0.3333, 0.4296], ["N", 0.0, 0.5, 0.4161], ["N", 0.1667, 0.8333, 0.4161], ["N", 0.0, 0.0, 0.4161], ["N", 0.1667, 0.3333, 0.4161], ["N", 0.3333, 0.6667, 0.4161], ["N", 0.3333, 0.1667, 0.4161], ["N", 0.5, 0.5, 0.4161], ["N", 0.6667, 0.8333, 0.4161], ["N", 0.5, 0.0, 0.4161], ["N", 0.6667, 0.3333, 0.4161], ["N", 0.8333, 0.6667, 0.4161], ["N", 0.8333, 0.1667, 0.4161], ["Ga", 0.0, 0.5, 0.3746], ["Ga", 0.1667, 0.8333, 0.3746], ["Ga", 0.0, 0.0, 0.3746], ["Ga", 0.1667, 0.3333, 0.3746], ["Ga", 0.3333, 0.6667, 0.3746], ["Ga", 0.3333, 0.1667, 0.3746], ["Ga", 0.5, 0.5, 0.3746], ["Ga", 0.6667, 0.8333, 0.3746], ["Ga", 0.5, 0.0, 0.3746], ["Ga", 0.6667, 0.3333, 0.3746], ["Ga", 0.8333, 0.6667, 0.3746], ["Ga", 0.8333, 0.1667, 0.3746], ["N", 0.1667, 0.6667, 0.361], ["N", 0.3333, 1.0, 0.361], ["N", 0.1667, 0.1667, 0.361], ["N", 0.3333, 0.5, 0.361], ["N", 0.5, 0.8333, 0.361], ["N", 0.5, 0.3333, 0.361], ["N", 0.6667, 0.6667, 0.361], ["N", 0.8333, 1.0, 0.361], ["N", 0.6667, 0.1667, 0.361], ["N", 0.8333, 0.5, 0.361], ["N", 0.0, 0.8333, 0.361], ["N", 1.0, 0.3333, 0.361], ["H", 0.3333, 1.0, 0.3394], ["H", 0.1667, 0.1667, 0.3394], ["H", 0.3333, 0.5, 0.3394], ["H", 0.5, 0.8333, 0.3394], ["H", 0.6667, 0.6667, 0.3394], ["H", 0.6667, 0.1667, 0.3394], ["H", 0.8333, 0.5, 0.3394], ["H", 0.0, 0.8333, 0.3394], ["H", 1.0, 0.3333, 0.3394], ["Ga", 0.0018, 0.4951, 0.9996], ["Ga", 0.1696, 0.8279, 0.9959], ["Ga", 0.9953, 0.9963, 0.9985], ["Ga", 0.1648, 0.3269, 0.9951], ["Ga", 0.3276, 0.6574, 0.9972], ["Ga", 0.3369, 0.1678, 0.999], ["Ga", 0.5045, 0.4992, 0.9982], ["Ga", 0.6643, 0.8342, 0.9986], ["Ga", 0.4958, 0.996, 0.0075], ["Ga", 0.663, 0.3307, 0.0071], ["Ga", 0.8339, 0.6697, 0.0065], ["Ga", 0.8372, 0.1612, 0.9992], ["N", 0.1652, 0.6624, 0.0132], ["N", 0.3303, 0.9974, 0.0141], ["N", 0.1656, 0.1614, 0.0124], ["N", 0.3352, 0.4954, 0.0121], ["N", 0.4952, 0.8283, 0.0136], ["N", 0.4997, 0.3333, 0.015], ["N", 0.6665, 0.6687, 0.0137], ["N", 0.8309, 0.9952, 0.0142], ["N", 0.6676, 0.1646, 0.0134], ["N", 0.8323, 0.499, 0.0136], ["N", 0.0042, 0.8324, 0.0132], ["N", 0.9989, 0.3294, 0.0135], ["Ga", 0.1675, 0.6669, 0.054], ["Ga", 0.3302, 0.9996, 0.0553], ["Ga", 0.1659, 0.167, 0.0536], ["Ga", 0.3322, 0.4985, 0.0533], ["Ga", 0.4987, 0.8296, 0.0552], ["Ga", 0.4973, 0.3335, 0.0559], ["Ga", 0.6646, 0.6669, 0.0552], ["Ga", 0.8336, 0.9991, 0.0547], ["Ga", 0.6688, 0.166, 0.0562], ["Ga", 0.8357, 0.5007, 0.0562], ["Ga", 0.0033, 0.8361, 0.0548], ["Ga", 0.0015, 0.3329, 0.0542], ["N", 0.0, 0.5, 0.0686], ["N", 0.1667, 0.8333, 0.0686], ["N", 0.0, 0.0, 0.0686], ["N", 0.1667, 0.3333, 0.0686], ["N", 0.3333, 0.6667, 0.0686], ["N", 0.3333, 0.1667, 0.0686], ["N", 0.5, 0.5, 0.0686], ["N", 0.6667, 0.8333, 0.0686], ["N", 0.5, 0.0, 0.0686], ["N", 0.6667, 0.3333, 0.0686], ["N", 0.8333, 0.6667, 0.0686], ["N", 0.8333, 0.1667, 0.0686], ["Ga", 0.0, 0.5, 0.1101], ["Ga", 0.1667, 0.8333, 0.1101], ["Ga", 0.0, 0.0, 0.1101], ["Ga", 0.1667, 0.3333, 0.1101], ["Ga", 0.3333, 0.6667, 0.1101], ["Ga", 0.3333, 0.1667, 0.1101], ["Ga", 0.5, 0.5, 0.1101], ["Ga", 0.6667, 0.8333, 0.1101], ["Ga", 0.5, 0.0, 0.1101], ["Ga", 0.6667, 0.3333, 0.1101], ["Ga", 0.8333, 0.6667, 0.1101], ["Ga", 0.8333, 0.1667, 0.1101], ["N", 0.1667, 0.6667, 0.1237], ["N", 0.3333, 1.0, 0.1237], ["N", 0.1667, 0.1667, 0.1237], ["N", 0.3333, 0.5, 0.1237], ["N", 0.5, 0.8333, 0.1237], ["N", 0.5, 0.3333, 0.1237], ["N", 0.6667, 0.6667, 0.1237], ["N", 0.8333, 1.0, 0.1237], ["N", 0.6667, 0.1667, 0.1237], ["N", 0.8333, 0.5, 0.1237], ["N", 0.0, 0.8333, 0.1237], ["N", 1.0, 0.3333, 0.1237], ["Ga", 0.1667, 0.6667, 0.1652], ["Ga", 0.3333, 1.0, 0.1652], ["Ga", 0.1667, 0.1667, 0.1652], ["Ga", 0.3333, 0.5, 0.1652], ["Ga", 0.5, 0.8333, 0.1652], ["Ga", 0.5, 0.3333, 0.1652], ["Ga", 0.6667, 0.6667, 0.1652], ["Ga", 0.8333, 1.0, 0.1652], ["Ga", 0.6667, 0.1667, 0.1652], ["Ga", 0.8333, 0.5, 0.1652], ["Ga", 0.0, 0.8333, 0.1652], ["Ga", 1.0, 0.3333, 0.1652], ["N", 0.0, 0.5, 0.1787], ["N", 0.1667, 0.8333, 0.1787], ["N", 0.0, 0.0, 0.1787], ["N", 0.1667, 0.3333, 0.1787], ["N", 0.3333, 0.6667, 0.1787], ["N", 0.3333, 0.1667, 0.1787], ["N", 0.5, 0.5, 0.1787], ["N", 0.6667, 0.8333, 0.1787], ["N", 0.5, 0.0, 0.1787], ["N", 0.6667, 0.3333, 0.1787], ["N", 0.8333, 0.6667, 0.1787], ["N", 0.8333, 0.1667, 0.1787], ["Ga", 0.0, 0.5, 0.2202], ["Ga", 0.1667, 0.8333, 0.2202], ["Ga", 0.0, 0.0, 0.2202], ["Ga", 0.1667, 0.3333, 0.2202], ["Ga", 0.3333, 0.6667, 0.2202], ["Ga", 0.3333, 0.1667, 0.2202], ["Ga", 0.5, 0.5, 0.2202], ["Ga", 0.6667, 0.8333, 0.2202], ["Ga", 0.5, 0.0, 0.2202], ["Ga", 0.6667, 0.3333, 0.2202], ["Ga", 0.8333, 0.6667, 0.2202], ["Ga", 0.8333, 0.1667, 0.2202], ["N", 0.1667, 0.6667, 0.2338], ["N", 0.3333, 1.0, 0.2338], ["N", 0.1667, 0.1667, 0.2338], ["N", 0.3333, 0.5, 0.2338], ["N", 0.5, 0.8333, 0.2338], ["N", 0.5, 0.3333, 0.2338], ["N", 0.6667, 0.6667, 0.2338], ["N", 0.8333, 1.0, 0.2338], ["N", 0.6667, 0.1667, 0.2338], ["N", 0.8333, 0.5, 0.2338], ["N", 0.0, 0.8333, 0.2338], ["N", 1.0, 0.3333, 0.2338], ["H", 0.3333, 1.0, 0.2554], ["H", 0.1667, 0.1667, 0.2554], ["H", 0.3333, 0.5, 0.2554], ["H", 0.5, 0.8333, 0.2554], ["H", 0.6667, 0.6667, 0.2554], ["H", 0.6667, 0.1667, 0.2554], ["H", 0.8333, 0.5, 0.2554], ["H", 0.0, 0.8333, 0.2554], ["H", 1.0, 0.3333, 0.2554], ["O", 0.3272, 0.2191, 0.6911], ["N", 0.5455, 0.4392, 0.894], ["La", 0.4564, 0.2577, 0.7378], ["La", 0.6448, 0.4904, 0.6575], ["O", 0.7851, 0.3013, 0.9197], ["La", 0.7827, 0.0219, 0.8181], ["O", 0.2137, 0.3928, 0.798], ["Zr", 0.5514, 0.6308, 0.7162], ["O", 0.4408, 0.9802, 0.6934], ["O", 0.3701, 0.6179, 0.8457], ["O", 0.7332, 0.6405, 0.8452], ["Zr", 0.8031, 0.5412, 0.7226], ["O", 0.2735, 0.9951, 0.7399], ["O", 0.696, 0.8183, 0.7899], ["O", 0.4933, 0.0167, 0.6343], ["O", 0.8283, 0.141, 0.9613], ["O", 0.4446, 0.4294, 0.6309], ["O", 0.1193, 0.8733, 0.685], ["O", 0.7877, 0.413, 0.8606], ["La", 0.1754, 0.7074, 0.8047], ["O", 0.0072, 0.9203, 0.7653], ["O", 0.7497, 0.6962, 0.7369], ["O", 0.9094, 0.1301, 0.7758], ["O", 0.5867, 0.1202, 0.7605], ["O", 0.9072, 0.9683, 0.8519], ["La", 0.5256, 0.8637, 0.665], ["O", 0.9509, 0.1435, 0.9092], ["La", 0.804, 0.9302, 0.747], ["La", 0.6086, 0.7674, 0.8714], ["Zr", 0.3063, 0.4147, 0.8354], ["O", 0.9181, 0.6423, 0.9159], ["O", 0.4355, 0.0402, 0.9007], ["O", 0.3235, 0.6511, 0.959], ["La", 0.435, 0.8995, 0.7393], ["O", 0.6035, 0.4565, 0.7058], ["O", 0.3272, 0.5029, 0.7097], ["O", 0.176, 0.832, 0.6327], ["La", 0.3096, 0.5017, 0.6587], ["La", 0.9388, 0.7707, 0.8705], ["O", 0.2116, 0.7489, 0.8976], ["O", 0.9631, 0.4858, 0.7955], ["O", 0.5464, 0.4993, 0.9611], ["Zr", 0.0826, 0.6493, 0.9324], ["O", 0.9712, 0.4822, 0.9615], ["La", 0.1418, 0.232, 0.7039], ["La", 0.6972, 0.4523, 0.9284], ["O", 0.3694, 0.6915, 0.6325], ["N", 0.888, 0.4189, 0.7065], ["La", 0.4325, 0.8622, 0.9301], ["Zr", 0.0491, 0.1473, 0.8702], ["La", 0.1847, 0.0359, 0.9365], ["Zr", 0.8027, 0.9525, 0.9328], ["Zr", 0.9109, 0.3887, 0.8335], ["O", 0.0405, 0.0053, 0.6349], ["Zr", 0.0808, 0.8869, 0.7287], ["La", 0.3229, 0.0423, 0.6628], ["La", 0.3038, 0.0141, 0.86], ["O", 0.8646, 0.6564, 0.6841], ["Zr", 0.9693, 0.3037, 0.9356], ["N", 0.592, 0.8331, 0.7171], ["La", 0.6695, 0.6046, 0.7888], ["O", 0.5176, 0.2062, 0.8441], ["O", 0.6442, 0.842, 0.9609], ["O", 0.4147, 0.6727, 0.9024], ["O", 0.7404, 0.2245, 0.8105], ["O", 0.5691, 0.6504, 0.6727], ["O", 0.1693, 0.6312, 0.6818], ["N", 0.2562, 0.6495, 0.7552], ["N", 0.1478, 0.3168, 0.9563], ["O", 0.2012, 0.191, 0.8386], ["O", 0.9928, 0.5268, 0.6333], ["La", 0.8427, 0.2993, 0.7625], ["O", 0.0776, 0.375, 0.7365], ["O", 0.65, 0.958, 0.9093], ["O", 0.3752, 0.1769, 0.9618], ["O", 0.3833, 0.9399, 0.808], ["O", 0.7125, 0.9021, 0.6342], ["O", 0.1085, 0.4855, 0.9137], ["O", 0.7943, 0.8155, 0.9052], ["O", 0.0951, 0.5592, 0.8463], ["O", 0.0172, 0.6794, 0.7358], ["O", 0.4903, 0.4462, 0.824], ["Zr", 0.5207, 0.1351, 0.8019], ["O", 0.4798, 0.5273, 0.7571], ["La", 0.3582, 0.4746, 0.9316], ["Zr", 0.1063, 0.5624, 0.7214], ["N", 0.0879, 0.3178, 0.6402], ["O", 0.6982, 0.3295, 0.6343], ["O", 0.6115, 0.9565, 0.8512], ["O", 0.7091, 0.4302, 0.7584], ["La", 0.8872, 0.3263, 0.6592], ["La", 0.1556, 0.1271, 0.7886], ["La", 0.8714, 0.87, 0.6642], ["O", 0.8495, 0.6838, 0.6329], ["O", 0.9676, 0.9649, 0.9603], ["O", 0.114, 0.8327, 0.8359], ["N", 0.1841, 0.8316, 0.9568], ["La", 0.6657, 0.1466, 0.882], ["O", 0.1307, 0.0267, 0.8885], ["Zr", 0.2285, 0.5857, 0.8784], ["O", 0.2108, 0.3802, 0.8757], ["Zr", 0.61, 0.4277, 0.8556], ["Zr", 0.0434, 0.6932, 0.6605], ["Zr", 0.2733, 0.4705, 0.7579], ["O", 0.24, 0.2575, 0.7472], ["O", 0.9367, 0.2327, 0.8491], ["O", 0.4027, 0.2065, 0.7865], ["O", 0.9802, 0.9936, 0.7093]]}, "definitions": "The barrier for holes is the channel's valence edge less the insulator's, and that for electrons is the insulator's conduction edge less the channel's. By our own rule, the glass's valence edge passes over one filled level for every 20 anions, which in oxides usually puts it 0.2 to 0.7 eV under the highest, and with nitrogen can put it further. Its conduction edge passes over up to as many empty levels that are spread over fewer than ten atoms.", "run_times": ["r²SCAN and HSE06 on the channel's crystal (4 atoms): 11 s on 16 vCPUs (Intel Xeon).", "melt, quench and vibrations of the glass with PET-MAD, 6 runs (97 atoms): 1,622 to 1,742 s each on 4 vCPUs (AMD EPYC).", "r²SCAN relaxation of the glass in the DFT code, 6 runs (97 atoms): 232 to 1,474 s each on 16 vCPUs (AMD EPYC, Intel Xeon).", "levels of the glass in the DFT code, once with HSE06 and twice with dielectric-dependent PBE0, 6 runs (97 atoms): 273 to 1,194 s each on 16 vCPUs (AMD EPYC, Intel Xeon).", "melt and quench of the insulator on the channel with PET-MAD, 10 runs (276 atoms): 1,231 to 2,625 s each on 16 vCPUs (AMD EPYC).", "r²SCAN relaxation of the stack in the DFT code, 10 runs (366 atoms): 362 to 1,132 s each on 16 vCPUs (AMD EPYC, Intel Xeon)."]}